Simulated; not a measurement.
{"formula": "Sc3Au2In2", "space_group": "Cmmm", "property": "electric field gradients and quadrupole couplings", "method": {"name": "r²SCAN", "program": "dft", "known_error": "These runs use the DFT code's usual PAW data, as the ground state did."}, "notes": ["The gradients are for atoms at rest. Vzz is the tensor's principal value of largest size. A coupling is the size of eQVzz/h, for the isotope's tabulated quadrupole moment Q (Stone, IAEA, INDC(NDS)-0833, 2021). A site's number counts its element's sites in the structure's order.", "Spin–orbit coupling is left out, which can move the gradients at and beside Au and In. In our tests it moved some heavy elements' by next to nothing, and Bi's in Bi₂Se₃ by over half.", "The gradients are those of the magnetic state, whose order, uneven filling of the orbitals or slight distortion can give a site a gradient or an asymmetry that the structure's symmetry forbids. Where it makes a site's atoms differ, the largest is given. An NQR line leaves out the hyperfine field of that order, which would split it.", "The remaining notes are on the crystal's structure and ground state.", "r²SCAN can give a metal moments that are too large, or that the real one lacks, and can choose the wrong order."], "caution": "Some of these results are doubtful; see the notes after them.", "structure": {"cell": {"a": 4.314, "b": 21.087, "c": 3.228}, "sites": [["Sc", "2a", 0, 0, 0], ["Sc", "4i", 0, 0.162, 0], ["Au", "4j", 0, 0.2898, 0.5], ["In", "4j", 0, 0.4229, 0.5]], "relaxed_in": "r²SCAN", "starting_structure": "a calculated one from the Alexandria database"}, "values": {"sites": {"Sc1": {"Vzz_1e21_V_per_m2": 1.53, "asymmetry": 0.33, "isotope": "45Sc", "quadrupole_coupling_size_MHz": 8.15, "highest_NQR_line_MHz": 1.73}, "Sc2": {"Vzz_1e21_V_per_m2": 1.0, "asymmetry": 0.11, "isotope": "45Sc", "quadrupole_coupling_size_MHz": 5.33, "highest_NQR_line_MHz": 1.14}, "Au": {"Vzz_1e21_V_per_m2": 35.4, "asymmetry": 0.13, "Vzz_axis": "along c", "isotope": "197Au", "quadrupole_coupling_size_MHz": 468, "highest_NQR_line_MHz": 235}, "In": {"Vzz_1e21_V_per_m2": -8.46, "asymmetry": 0.72, "isotope": "115In", "quadrupole_coupling_size_MHz": 158, "highest_NQR_line_MHz": 25.2}}}, "ground_state": {"method": "r²SCAN", "program": "dft", "energy_above_hull_meV_per_atom": 87, "magnetic_order": "antiferromagnetic"}, "notes_on_the_results": {"notes": ["By Löwdin's projections in the DFT code, Au's d orbitals hold 9.61 electrons, and dxy + dx²−y² − (dxz + dyz)/2 − dz² is −0.04, with z along the axis of Vzz. These counts move charge from anions to cations, so they compare only between sites with like neighbours, and to about 0.03 electron. A positive imbalance makes Vzz more positive, but uneven p orbitals, which aren't counted, often outweigh it.", "The gradient at Au is less sure than the known error says. Those of linear gold(I) were 11 to 38% too small, and those of square-planar gold(III) up to 1.9 mm/s off, most of all where the measured one is near zero.", "At Sc1, Sc2 and In, a coarser mesh of k-points may change the gradient by up to a quarter, or by 0.04 × 10²¹ V/m² where it is small."]}, "run_times": {"this_property": ["r²SCAN single point with electric field gradients (14 atoms, 660 k-points, spin-polarised): 3.5 min on 16 vCPUs (Intel Xeon).", "r²SCAN single point with electric field gradients on a coarser k-mesh as a check (14 atoms, 300 k-points, spin-polarised): 69 s on 16 vCPUs (Intel Xeon).", "r²SCAN single point (14 atoms, 312 k-points, spin-polarised): 30 s on 16 vCPUs (AMD EPYC).", "Together these used 82 vCPU-minutes."]}}